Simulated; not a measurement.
{"formula": "KSr2AcTe4", "space_group": "P2/m", "property": "orbital make-up of the electronic states", "method": {"name": "r²SCAN+rVV10, with Löwdin's projections of the states", "program": "our DFT code", "known_error": "In our tests on 61 crystals, our DFT code and VASP agreed within 0.05 eV on a centre and 1 point on a share nine times in ten, but another choice of orbitals often changes a share by 10 to 60% of itself, and typically moves a centre by 0.1 eV, or by 0.3 for an early metal's d and 0.7 for a metal's p."}, "notes": ["Our DFT code projects the states on free atoms' orbitals, made orthogonal by Löwdin's method, and our own script averages over energy, so counts and shares are approximate.", "A shell's centre is the mean energy of the middle 80% of its filled states, over all its element's atoms, and its marks are the means around their 10% and 90% points. Its count includes its share of the bonds, so a formally empty shell has one too.", "Energies are from the valence-band top, and states are counted down to −12 eV, or −17 for K 3p, Ac 6d, Te 5s and Te 5p. A shell may have gaps between its marks, so its centre is a mean and needn't be a level. Weight in a distant band can pull a mark far out, and the centre too.", "The shares of the highest filled and the lowest empty state are means over any states that are degenerate with them. Those within 0.3 eV can differ, since a flatter band nearby can outweigh that state.", "The rest of the states lies in shells that aren't named, such as most elements' outer s, or in no orbital, as between the atoms. Most metals' empty p shells aren't projected on, so their neighbours' counts and shares take in part of that weight.", "The empty d shell of Sr is projected on for the shares, and not for the counts.", "The d shells of Sr and Ac are wide enough to take in part of the neighbours' states, so their weight in the filled states can be too high.", "The f shell of Ac is empty in the free atom, so its count is mixed in from other states, and its weight in the filled states depends much on the projection.", "These states are calculated without spin–orbit coupling, which would split Te 5p.", "The remaining notes are on the crystal's structure and ground state.", "The gap in r²SCAN+rVV10 is typically 20 to 30% too narrow, by our tests.", "With spin–orbit coupling a gap in r²SCAN+rVV10 is usually too narrow, so it needn't be nearer the real one than the gap without."], "structure": {"cell": {"a": 8.21, "b": 4.773, "c": 8.248, "beta": 108.78}, "sites": [["K", "1a", 0, 0, 0], ["Sr", "1e", 0.5, 0.5, 0], ["Sr", "1g", 0.5, 0, 0.5], ["Ac", "1f", 0, 0.5, 0.5], ["Te", "2m", 0.2512, 0, 0.7448], ["Te", "2n", 0.2584, 0.5, 0.2625]], "relaxed_in": "r²SCAN+rVV10", "starting_structure": "a calculated one from the Alexandria database"}, "values": {"filled_shells": {"K 3p": {"electrons_per_atom": 6.0, "centre_eV": -13.08, "lower_mark_eV": -13.1, "upper_mark_eV": -13.0}, "Ac 6d": {"electrons_per_atom": 1.8, "centre_eV": null, "lower_mark_eV": null, "upper_mark_eV": -1.0}, "Ac 5f": {"electrons_per_atom": 0.4, "centre_eV": -2.1, "lower_mark_eV": -9.7, "upper_mark_eV": -0.5}, "Te 5s": {"electrons_per_atom": 1.8, "centre_eV": -9.76, "lower_mark_eV": -10.2, "upper_mark_eV": -9.4}, "Te 5p": {"electrons_per_atom": 5.1, "centre_eV": -1.36, "lower_mark_eV": -2.4, "upper_mark_eV": -0.5}}, "shares_within_0.3_eV_of_the_valence_band_top_percent": {"Te 5p": 91, "Sr 4d": 3, "Ac 5f": 2, "Ac 6d": 2, "the rest": 2}, "shares_within_0.3_eV_of_the_conduction_band_bottom_percent": {"Ac 6d": 59, "Sr 4d": 32, "Te 5p": 3, "Ac 5f": 1, "the rest": 4}, "shares_of_the_highest_filled_state_percent": {"Te 5p": 95, "Ac 5f": 3, "the rest": 1}, "shares_of_the_lowest_empty_state_percent": {"Ac 6d": 58, "Sr 4d": 37, "Te 5p": 1, "the rest": 4}}, "ground_state": {"method": "r²SCAN+rVV10", "program": "our DFT code", "energy_above_hull_meV_per_atom": 34, "magnetic_order": "none"}, "notes_on_the_results": {"notes": ["Part of Ac 6d lies far down, among the s bands, which pull its lower mark down to −9.9 eV, and can pull its centre too, which comes out at −2.70 eV, so neither is given as a value.", "The highest energy at which K 3p holds most of the states is −12.99 eV, and the next band begins 2.50 eV above that."]}, "run_times": {"this_property": ["Our DFT code, r²SCAN+rVV10 single point with density of states, 2 runs (8 atoms, 96 k-points, 588-point k-mesh for the density of states): 38 to 44 s each on 16 vCPUs (Intel Xeon).", "Of these, the runs added for the analysis of the shells (methods run: r²SCAN+rVV10) used 12 vCPU-minutes.", "Of these, the runs added for the analysis of the band edges (methods run: r²SCAN+rVV10) used 10 vCPU-minutes.", "A calculation may also rest on runs that weren't added for it."]}}